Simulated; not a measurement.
{"material": "amorphous Sn₉Te₇₄S₁₇", "nominal_atomic_percent": {"S": 17.0, "Sn": 9.0, "Te": 74.0}, "how_its_cells_were_made": "A learned potential (a NEP) cooled 6 melts of about 100 atoms (starting temperature 1200 K) at 0.7 K/ps, under 0.3 GPa, and another, PET-MAD, annealed them. VASP, in r²SCAN+rVV10 without spin, then relaxed each glass's atoms and volume at 0 K. The melts were cooled under a load, which was chosen to bring six trial glasses near their measured densities. So fast a quench leaves more disorder than a real glass has, and the composition may really crystallise or unmix.", "cell": "Number 1 of 6. One cell's values scatter about the glass's.", "atoms_in_the_cell": {"S": 17, "Sn": 9, "Te": 74}, "structure": {"method": "A learned potential's quench, last relaxed in r²SCAN+rVV10 by our DFT code.", "cubic_cell_side_angstrom": 15.037, "positions_angstrom": {"S": [[4.93, 13.28, 12.09], [5.44, 0.74, 9.61], [10.45, 9.31, 8.84], [4.95, 3.02, 7.03], [7.2, 12.72, 8.94], [7.14, 9.88, 13.83], [2.78, 4.42, 11.85], [12.3, 3.8, 6.64], [3.2, 0.31, 0.42], [8.98, 0.71, 10.06], [3.86, 11.62, 14.76], [7.71, 0.43, 6.7], [6.23, 10.0, 2.37], [8.32, 12.66, 12.41], [7.17, 13.35, 0.68], [0.97, 7.12, 13.59], [10.63, 12.7, 9.84]], "Sn": [[7.05, 14.35, 10.98], [2.53, 13.66, 13.63], [4.15, 11.22, 2.16], [0.3, 5.02, 12.02], [9.37, 13.73, 14.55], [6.22, 12.14, 13.86], [5.6, 14.13, 7.53], [9.33, 14.11, 8.19], [7.24, 2.26, 8.54]], "Te": [[10.18, 10.29, 2.33], [5.37, 3.07, 1.73], [5.76, 8.6, 0.27], [10.97, 4.44, 0.99], [11.53, 14.35, 12.64], [8.79, 1.5, 14.86], [14.08, 10.67, 12.53], [9.14, 6.74, 12.83], [0.69, 14.05, 2.37], [13.59, 10.81, 3.38], [9.94, 5.25, 9.61], [15.01, 1.75, 10.91], [8.8, 13.08, 3.65], [0.29, 11.55, 14.84], [4.09, 6.39, 8.7], [0.74, 3.31, 14.67], [10.15, 9.23, 5.4], [6.87, 6.96, 11.1], [0.15, 10.38, 7.73], [2.72, 10.91, 6.57], [6.73, 3.79, 11.73], [12.73, 3.17, 2.82], [1.09, 3.28, 7.77], [7.61, 4.87, 14.31], [5.8, 12.12, 5.39], [2.16, 6.1, 0.34], [3.18, 2.18, 13.87], [10.41, 12.17, 5.8], [12.43, 1.57, 10.03], [9.91, 3.65, 7.33], [7.52, 8.49, 5.18], [4.04, 1.13, 5.95], [11.7, 7.84, 2.52], [2.01, 9.47, 2.57], [13.3, 7.65, 10.98], [13.14, 13.03, 0.99], [13.59, 14.12, 8.16], [8.78, 5.24, 4.46], [12.78, 5.2, 4.7], [13.42, 7.99, 0.38], [5.22, 5.63, 2.73], [7.37, 7.35, 7.7], [1.7, 2.32, 3.43], [6.72, 1.57, 3.62], [14.58, 0.84, 13.6], [10.99, 11.22, 14.9], [11.58, 0.06, 6.57], [7.84, 6.45, 2.06], [1.57, 0.05, 7.15], [2.21, 4.97, 4.1], [4.72, 7.16, 12.82], [3.03, 13.11, 8.73], [11.09, 3.51, 11.66], [12.34, 5.74, 13.99], [11.99, 11.32, 8.48], [9.32, 2.66, 3.59], [5.09, 10.62, 10.27], [10.84, 9.05, 11.16], [4.46, 13.64, 3.5], [12.77, 6.01, 8.73], [1.7, 7.44, 9.62], [10.7, 14.6, 2.22], [6.58, 1.32, 13.12], [0.28, 6.31, 2.51], [3.44, 3.7, 9.65], [14.73, 1.93, 5.29], [13.91, 9.09, 5.62], [14.83, 12.9, 4.68], [3.03, 8.49, 4.92], [0.38, 6.02, 7.42], [11.74, 1.63, 14.11], [3.03, 9.39, 11.71], [5.19, 9.23, 7.89], [0.98, 11.62, 10.75]]}}, "density": {"method": "The volume that VASP's r²SCAN+rVV10 gave after the learned potential's quench.", "known_error": "It was about 4% under the measured density in 32 chalcogenide glasses and films.", "g_per_cm3": 5.4}, "thermal_conductivity": {"method": "Calculated by the harmonic theory of Allen and Feldman, in r²SCAN+rVV10 without spin, by our plane-wave PAW DFT code. That relaxed the cell's atoms again at its volume, to 0.003 eV/Å, and found its force constants by perturbation theory, at 300 eV and Γ. They were interpolated to 4×4×4 wavevectors. The long-ranged forces of the Born charges are left out in this cell, where the filled and empty levels at that k-point, which may be a defect's, lie within 0.5 eV, and the levels there are smeared by 0.05 eV. A mode's diffusivity sums its couplings to the others by the heat flux, and we gave that sum's delta function a Gaussian's standard deviation of 0.29 meV, which is four spacings of the lower half of the modes. The modes have Bose–Einstein statistics, and the structure is frozen at every temperature. Anharmonicity, the long free paths of sound waves, any electrons' heat and a film's interfaces are left out.", "known_error": "It usually reads low, and it failed its check on changes. For about 35 chalcogenide glasses and films at room temperature, it gave a median of about 0.75 of the measured value, and 0.6 to 1.15 for eight in ten. Most bulk selenides read about 0.7, as did Ge₂Sb₂Te₅, the best-measured film, while one laboratory's films and two Te-rich glasses mostly read high. It followed the changes among bulk Ge–Ga–Se glasses, but among like tellurides it did worse than assuming none. Other temperatures are unchecked, and many such glasses soften or crystallise below 600 K.", "at_300_k_w_per_m_k": 0.134, "along_x_y_and_z_at_300_k_w_per_m_k": [0.134, 0.129, 0.14], "by_temperature_w_per_m_k": {"100 K": 0.127, "150 K": 0.131, "200 K": 0.133, "250 K": 0.134, "300 K": 0.134, "400 K": 0.135, "500 K": 0.135, "600 K": 0.135}}, "run_times": ["r²SCAN+rVV10 relaxation, perturbation theory and Allen–Feldman sums in our DFT code (100 atoms): 2,724 s on 16 vCPUs (AMD EPYC)."]}